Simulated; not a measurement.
{"formula": "CsGaUI6", "space_group": "P-31c", "property": "Bader charges", "method": {"name": "r²SCAN+U (U = 1 eV on uranium), with Bader's analysis of the density", "program": "our DFT code", "known_error": "In our tests on over 100 crystals, our DFT code's and VASP's mean charges of an element differed by 0.01 e in the median, and by about 0.3 e at most, in perchlorates, where our DFT code's match a calculation with all the electrons."}, "notes": ["A Bader charge is not an oxidation state: in a salt it's usually smaller, and in an alloy it also counts how the atoms share the space.", "Our own script averages the atoms' charges, and gives any maximum of the density on a bond between two like atoms of a non-metal or metalloid to those atoms.", "The values leave out spin–orbit coupling.", "The remaining notes are on the crystal's structure and ground state.", "The ground state's moments on uranium are the spins alone, without the orbital moments that spin–orbit coupling brings. The real moments on uranium, and their order, may be quite different, or they may vanish.", "In our tests on UO₂, CeO₂ and CeF₃, the gap in r²SCAN+U was about 1 to 3 eV too narrow (against the measured gaps in Chen and Kaltsoyannis, J. Phys. Chem. C 126, 11426, 2022; Lukens et al., Chemical Science, 2023; and Itoh et al., Journal of Luminescence, 2009).", "r²SCAN+U can choose the wrong magnetic order, or give one to a crystal that really has none."], "caution": "The crystal's structure or ground state is in some doubt; see the notes after the results.", "values": {"mean_charges_e": {"Cs": 0.86, "Ga": 0.6, "U": 2.04, "I": -0.58}, "mean_basin_volumes_Å3": {"Cs": 42.6, "Ga": 24.4, "U": 22.1, "I": 55.2}}, "structure": {"cell": {"a": 8.209, "c": 16.584}, "sites": [["Cs", "2b", 0, 0, 0], ["Ga", "2c", "1/3", "2/3", 0.25], ["U", "2d", "2/3", "1/3", 0.25], ["I", "12i", 0.0196, 0.3793, 0.6445]], "relaxed_in": "r²SCAN+U (U = 1 eV on uranium)", "starting_structure": "a calculated one from the Alexandria database"}, "ground_state": {"method": "r²SCAN+U", "program": "our DFT code", "energy_above_hull_meV_per_atom": 117, "magnetic_order": "antiferromagnetic", "kind_of_order_is_decided_in_this_method": false}, "notes_on_the_results": {"notes": ["The basins leave out 13% of the cell, where the density is under 0.001 electrons per bohr³.", "The remaining notes are on the crystal's structure and ground state.", "The magnetic order is undecided, since the lowest states are too close to rank with confidence. The spins lie 8.2 Å or more apart and hardly couple, so they would be paramagnetic at all but the lowest temperatures.", "An order of the f orbitals strains the crystal by up to 0.7% and shifts atoms by up to 0.06 Å, which is averaged out in the structure that is given."]}, "run_times": {"this_property": ["Our DFT code, r²SCAN+U single point with Bader charges (36 atoms, 24 k-points, spin-polarised): 11 min on 16 vCPUs (Intel Xeon)."]}}